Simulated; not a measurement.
{"formula": "MnIn2TiO6", "space_group": "R3", "property": "effective masses", "method": {"name": "r²SCAN+U without spin–orbit coupling or phonons, as the bare bands' conductivity masses, averaged over each edge's carriers at 300 K", "program": "The DFT code and BoltzTraP2 26.3.1", "known_error": "We have no test on magnets, whose masses depend strongly on the functional and the U."}, "notes": ["A carrier's mass is the harmonic mean over directions.", "The distance to the next band is the least at one k-point, among the states within 0.1 eV of the edge.", "A density-of-states mass is that of one band with both spins which would hold as many carriers.", "Spin–orbit coupling on its heavy atoms can change the masses markedly.", "The moments are held in their order, which a real crystal may have lost at 300 K. Another order, even of nearly the same energy, can halve or double a heavy mass.", "These masses can depend strongly on the U, and with the same U two codes differed by a quarter in one of our tests. Real carriers in such a crystal may hop as small polarons, which are left out.", "Coordinates of k are in the reciprocal axes of the conventional cell.", "The remaining notes are on the crystal's structure and ground state.", "In our tests on oxides of divalent Mn or Ni, the gap in r²SCAN with a U was mostly too narrow, by up to 1.8 eV.", "r²SCAN+U can choose the wrong magnetic order, or give one to a crystal that really has none."], "caution": "The crystal's structure or ground state is in some doubt; see the notes after the results.", "values": {"electron_mass_mₑ": 0.38, "electron_masses_by_direction_mₑ": {"in the ab plane": 0.34, "along c": 0.5}, "electron_density_of_states_mass_mₑ": 0.24, "effective_density_of_conduction_states_at_300_K_per_cm3": 2.9e+18, "conduction_bottom_at": "Γ", "distance_to_the_next_conduction_band_of_its_spin_eV": 0.58, "distance_to_the_conduction_bottom_of_the_other_spin_eV": 0.14, "hole_mass_mₑ": 2.0, "hole_masses_by_direction_mₑ": {"in the ab plane": 2.2, "along c": 1.7}, "hole_density_of_states_mass_mₑ": 1.9, "effective_density_of_valence_states_at_300_K_per_cm3": 6.8e+19, "valence_top_at": "near k = (0, 0, 1.02)", "distance_to_the_next_valence_band_of_its_spin_eV": 0.0, "distance_to_the_valence_top_of_the_other_spin_eV": 1.67}, "structure": {"cell": {"a": 5.357, "c": 14.28}, "sites": [["Mn", "3a", 0, 0, 0], ["In", "3a", 0, 0, 0.2196], ["In", "3a", 0, 0, 0.7201], ["Ti", "3a", 0, 0, 0.5086], ["O", "9b", 0.0075, 0.7182, 0.6071], ["O", "9b", 0.0333, 0.3328, 0.1141]], "relaxed_in": "r²SCAN+U (U = 1.7 eV on Mn and 1.4 eV on Ti)", "starting_structure": "a calculated one from the Alexandria database"}, "ground_state": {"method": "r²SCAN+U", "program": "dft", "energy_above_hull_meV_per_atom": 54, "magnetic_order": "ferromagnetic", "kind_of_order_is_decided_in_this_method": false}, "notes_on_the_results": {"notes": ["The remaining notes are on the crystal's structure and ground state.", "The magnetic order is undecided, since the lowest states are too close to rank with confidence.", "The gap depends on the order: in r²SCAN+U and on the same k-points, another state, with opposed spins and no net moment, has a gap that is 0.29 eV wider."]}, "run_times": {"this_property": ["r²SCAN+U single point with band energies, 5 runs (10 atoms, 392 k-points, spin-polarised): from 13 s (bands at 78 k-points) to 35 s (bands at 320 k-points) on 16 vCPUs (AMD EPYC), summing to 2.1 min.", "BoltzTraP2, band interpolation and Boltzmann transport (10 atoms, 4 bands, 545 irreducible k-points): 7 s on 4 vCPUs (AMD EPYC).", "Together these used 34 vCPU-minutes."]}}